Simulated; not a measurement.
{"formula": "CuC4NH3I", "space_group": "P-1", "property": "spin–orbit splittings at the band edges", "method": {"name": "r²SCAN with spin–orbit coupling", "program": "dft", "known_error": "In our tests on 11 semiconductors with no atom heavier than tellurium, r²SCAN's split-off energies were typically 5% under the measured ones (in Carrier and Wei, arXiv:cond-mat/0403409), while its gaps are usually too narrow, and its spin splittings have had only one test against measurement (Sakano et al., arXiv:1205.3005)."}, "notes": ["The bands, and so the gap, were made self-consistent with spin–orbit coupling, with no atom moved.", "The crystal has an inversion, which with time reversal keeps every level twofold, so no band's spins are split.", "Coordinates of k are in the reciprocal axes of the conventional cell.", "The remaining notes are on the crystal's structure and ground state.", "r²SCAN binds monovalent Cu in halides too weakly against divalent Cu and the metal, by 0.3 to 0.5 eV for each Cu atom in our tests against measurement. So it makes the real CuCl, CuBr and CuI unstable, and halides with less Cu too stable.", "r²SCAN+rVV10 puts Cu's and Ag's filled d levels too high, so such a compound's gap is typically 0.6 to 1.1 eV too narrow, and can close."], "values": {"r²SCAN_gap_without_the_coupling_eV": 0.9, "r²SCAN_gap_with_the_coupling_eV": 0.85, "valence_top_at": "zone-boundary point k = (0, 0, 0.5)", "conduction_bottom_at": "near k = (0.06, 0.35, 0.25)", "valence_spin_splitting_meV": 0, "valence_spin_splitting_coefficient_α_eV_Å": 0, "conduction_spin_splitting_meV": 0, "conduction_spin_splitting_coefficient_α_eV_Å": 0}, "measured": ["Measured: band gap 2.28 eV (powder, diffuse reflectance).", "Measured: optical gap 2.28 eV (powder, diffuse reflectance)."], "structure": {"cell": {"a": 4.227, "b": 7.499, "c": 8.935, "alpha": 112.34, "beta": 94.2, "gamma": 101.77}, "sites": [["Cu", "2i", 0.1807, 0.0901, 0.4297], ["C", "2i", 0.0154, 0.0068, 0.9236], ["C", "2i", 0.2729, 0.1554, 0.9186], ["C", "2i", 0.433, 0.2611, 0.2081], ["C", "2i", 0.479, 0.2835, 0.0617], ["N", "2i", 0.1981, 0.1202, 0.2172], ["H", "2i", 0.3056, 0.164, 0.802], ["H", "2i", 0.3183, 0.5999, 0.9358], ["H", "2i", 0.4005, 0.641, 0.6789], ["I", "2i", 0.2018, 0.7228, 0.3921]], "relaxed_in": "r²SCAN+rVV10", "starting_structure": "a calculated one from the Open Quantum Materials Database"}, "ground_state": {"method": "r²SCAN+rVV10", "program": "dft", "energy_above_hull_meV_per_atom": 197, "magnetic_order": "none"}, "notes_on_the_results": {"notes": ["Without the coupling, neither edge is a threefold level that lies clear of the other bands, so no split-off energy is given."]}, "run_times": {"this_property": ["r²SCAN single point (20 atoms, 48 k-points): 13 s on 4 vCPUs (AMD EPYC).", "r²SCAN single point (20 atoms, 168 k-points): 12 s on 16 vCPUs (AMD EPYC).", "r²SCAN single point with band energies, 3 runs (20 atoms, 96 k-points): from 10 s (bands at 60 k-points) to 21 s (bands at 299 k-points) on 16 vCPUs (AMD EPYC), summing to 43 s.", "r²SCAN+SOC single point with band energies (20 atoms, 72 k-points, with a search for the band edges over many further k-points): 23 s on 16 vCPUs (AMD EPYC).", "Together these used 22 vCPU-minutes."]}}